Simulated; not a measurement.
{"formula": "GaV2O6", "space_group": "P4_2nm", "property": "orbital make-up of the electronic states", "method": {"name": "r²SCAN+U (U = 1 eV on V), with Löwdin's projections of the states", "program": "our DFT code", "known_error": "In our tests on eleven compounds of Cr to Ni, VASP's U, which acts on other orbitals than our DFT code's, gave the d states 1 to 9 points more of the valence edge, in one made the lowest empty state another band's, and moved the d states' centre up by up to 0.4 eV and the anion's p down by up to 0.6 in the five where those were compared, while another choice of orbitals often changes a share by 10 to 60% of itself."}, "notes": ["Our DFT code projects the states on free atoms' orbitals, made orthogonal by Löwdin's method, and our own script averages over energy, so counts and shares are approximate.", "A shell's centre is the mean energy of the middle 80% of its filled states, over all its element's atoms, and its marks are the means around their 10% and 90% points. Its count includes its share of the bonds, so a formally empty shell has one too.", "What a shell has below the lowest energy that is counted, as in the 2s bands of N, O and F, is left out, so its count can be short.", "Energies are from the valence-band top, and states are counted down to −12 eV, or −17 for Ga 4s. A shell may have gaps between its marks, so its centre is a mean and needn't be a level. Weight in a distant band can pull a mark far out, and the centre too.", "The U lowers the filled states of the shell that it acts on and raises the empty ones, so these figures depend on its size.", "The shares of the highest filled and the lowest empty state are means over any states that are degenerate with them. Those within 0.3 eV can differ, since a flatter band nearby can outweigh that state.", "The rest of the states lies in shells that aren't named, such as most elements' outer s, or in no orbital, as between the atoms. Most metals' empty p shells aren't projected on, so their neighbours' counts and shares take in part of that weight.", "The remaining notes are on the crystal's structure and ground state.", "r²SCAN+U can choose the wrong magnetic order, or give one to a crystal that really has none.", "A U can give moments to a compound with one d electron that really has none, as it does the metal SrVO₃, and VO₂, whose ions really pair.", "With a U, an order of the d orbitals can distort a crystal far more than it really does."], "caution": "The crystal's structure or ground state is in some doubt; see the notes after the results.", "values": {"filled_shells": {"Ga 4s": {"electrons_per_atom": 0.5, "centre_eV": -6.79, "lower_mark_eV": -7.5, "upper_mark_eV": -3.0}, "Ga 4p": {"electrons_per_atom": 0.7, "centre_eV": -4.99, "lower_mark_eV": -6.3, "upper_mark_eV": -2.3}, "V 3d": {"electrons_per_atom": 2.8, "centre_eV": -3.84, "lower_mark_eV": -6.2, "upper_mark_eV": -0.4}, "O 2p": {"electrons_per_atom": 4.8, "centre_eV": -3.41, "lower_mark_eV": -6.0, "upper_mark_eV": -1.2}}, "shares_within_0.3_eV_of_the_valence_band_top_percent": {"V 3d": 75, "O 2p": 21, "Ga 4s": 2, "Ga 4p": 1, "the rest": 1}, "shares_within_0.3_eV_of_the_conduction_band_bottom_percent": {"V 3d": 80, "O 2p": 17, "Ga 4s": 1, "Ga 4p": 1, "the rest": 2}, "shares_of_the_highest_filled_state_percent": {"V 3d": 72, "O 2p": 24, "Ga 4s": 2, "Ga 4p": 1, "the rest": 2}, "shares_of_the_lowest_empty_state_percent": {"V 3d": 83, "O 2p": 14, "Ga 4p": 1, "Ga 4s": 1, "the rest": 1}}, "structure": {"cell": {"a": 4.475, "c": 8.791}, "sites": [["Ga", "2a", 0, 0, 0], ["V", "2a", 0, 0, 0.3309], ["V", "2a", 0, 0, 0.6581], ["O", "4c", 0.1935, 0.1935, 0.5122], ["O", "4c", 0.2034, 0.2034, 0.8328], ["O", "4c", 0.2041, 0.2041, 0.1724]], "relaxed_in": "r²SCAN+U (U = 1 eV on V)", "starting_structure": "a calculated one from the Alexandria database"}, "ground_state": {"method": "r²SCAN+U", "program": "our DFT code", "energy_above_hull_meV_per_atom": 60, "magnetic_order": "antiferromagnetic", "kind_of_order_is_decided_in_this_method": false}, "notes_on_the_results": {"notes": ["The remaining notes are on the crystal's structure and ground state.", "The crystal's relaxation began in space group P4_2/mnm with 18 atoms in the primitive cell, and didn't keep that symmetry.", "The magnetic order is undecided, since the lowest states are too close to rank with confidence.", "The gap depends on the order: in r²SCAN+U and on the same k-points, another state, with a net moment of 1.0 μB per formula unit, has a gap that is 0.38 eV narrower.", "The electrons with a U may settle in several states, and this is the lowest that a search found in this cell."]}, "run_times": {"this_property": ["Our DFT code, r²SCAN+U single point with density of states (36 atoms, 5×5×5 k-mesh, 10×10×10 k-mesh for the density of states, spin-polarised): 2.0 min on 16 vCPUs (AMD EPYC)."]}}